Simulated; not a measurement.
{"formula": "Al2SiTe6", "space_group": "C2/c", "property": "refractive index and optical absorption", "method": {"name": "r²SCAN+rVV10 by independent particles, moved to HSE06's gap, without excitons, local fields, phonons or spin–orbit coupling", "program": "dft", "known_error": "In our tests on 54 crystals with direct gaps over 1.2 eV, it missed the refractive index measured below the gap by 3% on average, while Abbe numbers were about a quarter too high, and absorption near the edge was often only half the measured."}, "notes": ["Local fields, which are strong in a molecule or a molecular ion, would lower the index most along its bonds, and can halve the birefringence. If p, d or f levels of Te form a band edge, spin–orbit coupling mixes them, which can brighten a weak or forbidden transition, though not one that parity forbids.", "The onsets share the error of HSE06's gap. In our tests on 150 semiconductors to which it gave 1 to 4 eV, HSE06 missed the measured gap by 0.3 eV on average, and was up to about 1 eV too narrow in ionic ones.", "Coordinates of k are in the reciprocal axes of the conventional cell.", "The remaining notes are on the crystal's structure and ground state.", "The gap in r²SCAN+rVV10 is typically 20 to 30% too narrow, by our tests."], "caution": "Some of these results are doubtful; see the notes after them.", "structure": {"cell": {"a": 13.654, "b": 12.999, "c": 8.544, "beta": 119.44}, "sites": [["Al", "8f", 0.2101, 0.1263, -0.0029], ["Si", "4e", 0, 0.6319, 0.25], ["Te", "8f", 0.0829, 0.0635, 0.1273], ["Te", "8f", 0.1317, 0.4663, 0.0286], ["Te", "8f", 0.144, 0.2539, 0.7176]], "relaxed_in": "r²SCAN+rVV10", "starting_structure": "a calculated one from the Alexandria database"}, "values": {"refractive_index_at_long_wavelengths": 2.79, "electronic_permittivity": 7.81, "refractive_index_at_589_nm": 3.42, "refractive_index_at_589_nm_by_polarisation": {"at 11° from c": 2.93, "along b": 3.27, "at 40° from a": 3.97}, "birefringence_at_long_wavelengths": 0.508, "birefringence_at_589_nm": 1.047, "abbe_number": null, "onset_of_direct_absorption_at_1_per_μm_eV": 2.05, "onset_above_band_gap_eV": 0.15, "onset_of_direct_absorption_at_10_per_μm_eV": 2.34, "direct_absorption_at_589_nm_per_μm": 3.0, "efficiency_of_an_ideal_solar_cell_0.5_μm_thick_by_direct_absorption_percent": 19.9}, "ground_state": {"method": "r²SCAN+rVV10", "program": "dft", "energy_above_hull_meV_per_atom": 119, "magnetic_order": "none"}, "notes_on_the_results": {"notes": ["Every transition is moved up by 0.49 eV, which makes the least direct gap 2.02 eV, as in HSE06. The band gap in HSE06 is 1.90 eV, and without phonons nothing is absorbed between the two.", "The transition across r²SCAN+rVV10's least direct gap, at a point near k = (0.03, 0.47, −0.1), is weak: its Kane energy 2|p|²/m is 0.06 eV, as a mean over polarisations. The first transition at that point whose mean Kane energy is 1 eV or more lies 1.06 eV higher.", "The polarisations' onsets lie close together: their spread, from where one reaches 1 per μm to where all do, is 0.05 eV.", "Up to 9 eV, the mean ε₂, smoothed by 0.1 eV, has a peak of 11 at 4.1 eV.", "Light of 589 nm lies above the direct gap, so the index there is the real part of a complex one, which we haven't tested and which can change fast with the wavelength. The mean index rises by 0.3700 from 656 to 486 nm, for an Abbe number of 6.5, which doesn't count, since the crystal absorbs at or near those wavelengths.", "Sunlight (AM1.5G) offers 16.9 mA/cm² above the band gap of 1.90 eV, of which a film 500 nm thick on a mirror, with no reflection at its front, absorbs 13.6 by direct transitions. With only the radiative loss of a perfect absorber with that gap, a film's efficiency would be 19.9%.", "Spin–orbit coupling, which is left out, narrows the least direct gap by 0.08 eV, and may move the onsets by as much."]}, "run_times": {"this_property": ["HSE06 single point with band energies (18 atoms, 3×3×3 k-mesh, bands at 9 k-points): 35 s on 32 vCPUs (AMD EPYC).", "r²SCAN+rVV10 single point with independent-particle optics (18 atoms, 32 k-points, 16-point k-mesh for the optics, 218 bands, k·p interpolation between the k-points): 44 s on 16 vCPUs (AMD EPYC).", "r²SCAN+rVV10 single point with independent-particle optics (18 atoms, 32 k-points, 1 k-point for the optics, 38 empty bands): 21 s on 16 vCPUs (AMD EPYC).", "Together these used 36 vCPU-minutes."]}}